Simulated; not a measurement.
{"compound": "Fe(phen)2(CNS)2", "formula": "C26H16FeN6S2", "g_per_mol": 532.4, "ligands_with_charges_guessed_from_their_bond_lengths": {"phen": "c1cnc2c(c1)ccc1cccnc12, bound by 2 N", "CNS": "[N-]=C=S, bound by 1 N"}, "crystal": "The start is a measured structure (at 32 K, Legrand et al., 2007, doi:10.1107/S0021889807040149; COD 2300186). As it's used here, it's in Pbcn and is made of molecules, with 4 C26H16FeN6S2 in a primitive cell.", "method": "Plane-wave PAW DFT in VASP 6.6.1, at 520 eV, without spin–orbit coupling. rev-vdW-DF2 relaxed the crystal, with its cell and in its starting symmetry unless a mode at Γ proved clearly unstable, and the free molecule. r²SCAN-D4, r²SCAN+rVV10 and, in all but the dearest crystals, PBE0-D4 are single points on those structures. The compound is taken to stay this crystal and to evaporate whole: melting, other crystal forms, the loss of a ligand and decomposition weren't calculated, so a value doesn't show that it can be sublimed. Each molecule is in a cube that keeps it over 9 Å from its images, with a dipole correction. The crystal's k-mesh is 2×2×1 for its energies, in a primitive cell of 9.9×13.2×17.0 Å, and repeats over at least 10.5 Å for its relaxation. PBE0's exact exchange is cut off at 7 Å in both phases. No larger or smaller molecule was tried in the vapour. Its vibrations weren't calculated, so it has no vapour pressure, and the crystal's stability is untested.", "known_errors": ["In a check against measurements, rev-vdW-DF2 met our marks for enthalpies and temperatures, but missed our mark for changes between like compounds. They're mostly halides, carbonyls, cyclopentadienyls and β-diketonates, with no amide or alkoxide. Some vibrations, single points and gases' shapes were redone after its first scores.", "On 69 measured crystals the enthalpy's mean error was 13% in rev-vdW-DF2, 13% in r²SCAN-D4, 19% in r²SCAN+rVV10 and 11% in PBE0-D4, with biases of +8%, +3%, +17% and +3%. Part of that is the measurements', as two of one compound differ by 13% on average, in the 39 that have several. In rev-vdW-DF2 the change between 92 like pairs was off by 14 kJ/mol (81% of its mean size), with the right sign in 40 of the 53 changes of 10 kJ/mol or more.", "On 29, the kelvins at which a measured pressure is reached were off by 8%, 12%, 8% and 12%, in that order of methods, and the pressures by a mean 1.0, 1.6, 1.0 and 1.7 powers of ten. For the 16 metal-organics, hypothetical packings included, log10 of the calculated pressure over the measured one averaged +1.2, +1.9, +0.1 and +2.4, and 9 M(acac)3's entropies of sublimation were 12 to 20% too high, which r²SCAN+rVV10's high enthalpies offset.", "Hypothetical packings were off by 24% in 25 enthalpies and 15% in 6 temperatures, in rev-vdW-DF2. The worst temperature, ZrBr4's, was off by -44%.", "A second DFT program, our DFT code, repeated 44 early crystals' static energies on the same structures. It differed by a mean 1.5% in r²SCAN+rVV10, but was always lower in rev-vdW-DF2: by 4 to 7% for compounds with carbon, and by up to 18% for halides.", "In small crystals, 680 eV (six tested) or finer grids (five) moved the static energies by 0.6% at most. Another 3 Å on the least vacuum and the mesh's least repeat (eleven) moved them by up to 0.3%, or 2% in SbI3. A larger cell for the vibrations moved six crystals' entropies by up to 1.6%, and their lowest optical modes by up to 7%, but in 39 whose first cell had forces of over 0.04 eV/Å it moved the entropy by up to 6%, and in 17 of those a low mode by 10 to 58%. ", "For a random 30 early molecules of over 35 atoms, a longer search of the gas's shapes, from another seed, gained at most 0.6 kJ/mol (0.3% of the static energy). "], "spin": {"net_unpaired_electrons": "4", "about": "The lowest that was found in r²SCAN, for the molecule in its starting shape. It's held in both phases, with the crystal's molecules parallel.", "others_in_kJ_per_mol_above_it": {"2": 102, "0": 114}}, "sublimation": [{"change": "Fe(phen)2(CNS)2, crystal → Fe(phen)2(CNS)2, gas", "static_energy_kJ_per_mol": {"rev-vdW-DF2": 264.1, "r²SCAN-D4": 260.8, "r²SCAN+rVV10": 278.3, "PBE0-D4": 286.9, "range": "26.1 kJ/mol, 10% of their mean size"}, "enthalpy_at_298_K_kJ_per_mol_guessed_as_2RT_less": {"rev-vdW-DF2": 259.1, "r²SCAN-D4": 255.9, "r²SCAN+rVV10": 273.3, "PBE0-D4": 281.9, "range": "26.0 kJ/mol, 10% of their mean size"}}], "parts_of_the_first_static_energy_kJ_per_mol": {"parting_the_rigid_molecules_in_rev-vdW-DF2": 277.2, "their_relaxing_in_the_gas_in_rev-vdW-DF2": -13.1, "the_D4_term_of_r²SCAN-D4": 126.2, "the_D4_term_of_PBE0-D4": 217.4}, "in_rev-vdW-DF2": {"mean_bonds_Å": {"measured": {"Fe–N": 2.164}, "relaxed_crystal": {"Fe–N": 2.136}, "gas": {"Fe–N": 2.127}}, "crystal": {"density_g_per_cm3": 1.593, "short_contacts_between_molecules_Å": {"N···H": 2.43, "S···C": 3.23, "C···H": 2.58, "Fe···C": 4.2}, "space_group": "Pbcn", "hall_symbol": "-P 2n 2ab", "cell_Å_and_degrees": [13.231, 9.877, 16.986, 90.0, 90.0, 90.0], "fractional_sites": "Fe 0.5000 0.6858 0.7500; S 0.3531 0.9889 0.5623; N 0.4611 0.8229 0.6667; N 0.3401 0.6415 0.7704; N 0.5011 0.5264 0.8400; C 0.4148 0.8935 0.6227; C 0.2116 0.3823 0.8950; C 0.2935 0.3242 0.9306; C 0.1414 0.5576 0.8036; C 0.4807 0.3159 0.9507; C 0.1604 0.6620 0.7513; C 0.5744 0.3695 0.9322; C 0.2236 0.4921 0.8405; C 0.3939 0.3709 0.9144; C 0.2605 0.7009 0.7363; C 0.5815 0.4746 0.8769; C 0.3223 0.5384 0.8220; C 0.4082 0.4772 0.8592; H 0.1349 0.3463 0.9067; H 0.2850 0.2402 0.9721; H 0.0645 0.5237 0.8163; H 0.4727 0.2318 0.9920; H 0.0991 0.7143 0.7206; H 0.6437 0.3308 0.9590; H 0.2772 0.7825 0.6949; H 0.6554 0.5173 0.8620"}, "gas": {"Fe(phen)2(CNS)2": {"search": "The learned potential OrbMol-v2 relaxed 40 shaken starts, with any groups turned, and no other isomer tried. DFT relaxed the shape that it has in the crystal's start, and the potential's lowest. The first ended lower, by 2.9 kJ/mol.", "ligand_atoms_at_bonding_distance": "Fe has 6 N", "dipole_D_in_r²SCAN": 12.84, "structure_Å": "Fe 0.371 0.880 0.541; S 3.461 3.147 -1.990; S -1.824 0.857 4.533; N 1.829 2.123 0.044; N -0.323 1.560 2.274; N -0.956 1.780 -0.911; N -1.417 -0.463 0.467; N 1.054 -0.490 -1.083; N 1.406 -0.729 1.552; C 2.540 2.559 -0.814; C -0.971 1.278 3.240; C -4.163 0.695 -2.471; C -4.401 -0.448 -1.762; C 2.584 -3.884 -0.940; C 2.766 -4.006 0.408; C -2.739 2.716 -2.872; C -3.724 -2.016 0.072; C 1.863 -2.485 -2.890; C 2.606 -2.999 2.697; C -1.608 3.439 -2.524; C -2.815 -2.324 1.070; C 1.344 -1.279 -3.336; C 2.239 -1.911 3.474; C -3.006 1.500 -2.212; C -3.500 -0.884 -0.737; C 2.015 -2.697 -1.505; C 2.393 -2.952 1.305; C -0.742 2.941 -1.540; C -1.674 -1.523 1.235; C 0.952 -0.310 -2.401; C 1.643 -0.796 2.867; C -2.078 1.073 -1.226; C -2.324 -0.128 -0.489; C 1.600 -1.654 -0.636; C 1.792 -1.780 0.774; H -4.865 1.027 -3.240; H -5.297 -1.043 -1.955; H 2.887 -4.688 -1.615; H 3.215 -4.910 0.827; H -3.426 3.078 -3.640; H -4.618 -2.625 -0.085; H 2.170 -3.262 -3.594; H 3.064 -3.884 3.145; H -1.372 4.388 -3.007; H -2.969 -3.176 1.733; H 1.237 -1.069 -4.401; H 2.395 -1.907 4.553; H 0.164 3.479 -1.255; H -0.948 -1.743 2.021; H 0.546 0.650 -2.730; H 1.324 0.068 3.455"}}}, "run_times": ["r²SCAN single point on a molecule, to choose its spin, in VASP, 3 runs (51 atoms): 105 to 434 s each on 16 vCPUs (AMD EPYC, Intel Xeon).", "rev-vdW-DF2 relaxation of a crystal and its cell in VASP (204 atoms): 10,424 s on 32 vCPUs (AMD EPYC).", "single points on a crystal, up to r²SCAN+rVV10, in VASP (204 atoms): 1,884 s on 32 vCPUs (AMD EPYC).", "single points on a crystal, up to PBE0, in VASP (204 atoms): 21,607 s on 32 vCPUs (Intel Xeon).", "rev-vdW-DF2 single point on a molecule in its crystal's shape, in VASP (51 atoms): 4,283 s on 16 vCPUs (AMD EPYC).", "a search of a molecule's shapes, with the learned potential OrbMol-v2 (51 atoms): 154 s on 8 vCPUs (AMD EPYC).", "rev-vdW-DF2 relaxation of a molecule in VASP, 2 runs (51 atoms): 3,023 to 5,437 s each on 16 vCPUs (AMD EPYC).", "single points on a molecule, up to r²SCAN+rVV10, in VASP (51 atoms): 4,271 s on 16 vCPUs (AMD EPYC).", "single points on a molecule, up to PBE0, in VASP (51 atoms): 3,047 s on 16 vCPUs (AMD EPYC)."]}